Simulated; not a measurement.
{"formula": "PbTe", "space_group": "Fm-3m", "property": "the thermal expansion, the Grüneisen parameter, and the volume and bulk modulus when warm", "method": {"name": "quasi-harmonic phonons, starting from the crystal as relaxed in r²SCAN+rVV10", "program": "The DFT code; the learned potential PET-OMAD; the learned potential PET-MAD; the learned potential PET-OMat", "settings": {"functional": "PBEsol", "axes": false}, "run_in": "PBEsol", "by_quantity": ["bulk modulus: PBEsol, Reuss's bound at 300 K, on the crystal relaxed again in that", "Grüneisen parameter, linear thermal expansion: PBEsol, quasi-harmonic to first order, at 300 K, on the crystal relaxed again in that", "heat capacity: PBEsol, quasi-harmonic to first order, at constant pressure, with the electrons' part, if any, at 300 K, on the crystal relaxed again in that"], "in_general": "Phonons at a few wavevectors are calculated with the crystal pulled and pushed, after relaxing it in the chosen functional. Grüneisen's relation gives the expansion, at the volume of 0 K. Further anharmonicity and magnetic disorder are left out. For 50 simple crystals at 300 K, PBEsol and r²SCAN were typically 5–10% off measurement, and one time in ten a quarter off (Adachi, 2009; Corruccini and Gniewek, 1961; others). The DFT code gives the forces and stresses. Our own scripts take the compliance and the phonons by finite differences, and sum over the modes. Learned potentials, on structures that they relaxed, usually guide the choice of wavevectors and swelling.", "caveats": ["Learned potentials only chose its wavevectors and screened its stability.", "Here the full approximation takes each frequency as a straight line in the strain. In our test on seven cubic crystals, a fifth to a third of its rise over the first-order value came from that simplification.", "This first-order formula was chosen here over the full quasi-harmonic one because it matched measured expansions better, and this crystal may have been among those compared."]}, "caution": "Some of these results are doubtful; see the notes after them.", "values": {"mean_linear_thermal_expansion_at_300_K_by_PBEsol_in_10⁻⁶/K": 18.2, "mean_linear_thermal_expansion_from_300_to_1000_K_by_PBEsol_in_10⁻⁶/K": null, "mean_Grüneisen_parameter_at_300_K_by_PBEsol": 1.99, "thermal_pressure_coefficient_at_300_K_by_PBEsol_in_MPa/K": 2.43, "Reuss_bulk_modulus_at_300_K_by_PBEsol_in_GPa": "42.0 (and 44.9 at 0 K without vibrations)", "heat_capacity_at_constant_pressure_at_300_K_by_PBEsol_in_J/(K·mol_of_atoms)": 25.5, "volume_at_300_K_with_vibrations_by_PBEsol_in_Å³_per_atom": "34.0 (and 33.43 without them)", "mean_linear_thermal_expansion_at_300_K_in_the_full_quasi-harmonic_approximation_by_PBEsol_in_10⁻⁶/K": null, "share_of_the_positive_part_of_the_expansion_at_300_K_that_modes_with_a_negative_Grüneisen_parameter_cancel_by_PBEsol_in_%": 1}, "structure": {"cell": {"a": 6.492}, "sites": [["Pb", "4a", 0, 0, 0], ["Te", "4b", 0.5, 0.5, 0.5]], "relaxed_in": "r²SCAN+rVV10", "starting_structure": "a measured one from the Crystallography Open Database"}, "notes_on_the_results": {"notes": ["Thermal expansion, quasi-harmonic to first order, in the DFT code with PBEsol, after relaxing the crystal again in that method, to 33.43 Å³ per atom. The phonons are frozen waves at 12 special wavevectors, in supercells of up to 12 atoms, with the crystal pulled and pushed by up to 0.8%. The wavevectors were chosen by the learned potentials PET-OMAD and PET-MAD, which give 18.5 and 26.2 × 10⁻⁶/K for the mean coefficient, on structures that the potentials relaxed and DFT didn't. In our tests such a set typically missed a denser one's mean coefficient by 1%, and one time in ten by 4%.", "At 300 K the mean linear coefficient is 18.2 × 10⁻⁶/K. The mean coefficient is 16.7 at 100 K, 18.0 at 200 K, 18.3 at 400 K, 18.4 at 500 K and 18.4 at 700 K. By 1000 K its mean length has changed by over 1.7%, beyond which this first-order theory isn't trusted. At face value, and if the crystal stays solid, it gives 18.4 at 1000 K, 18.4 at 1300 K and an average of 18.4 from 300 to 1000 K, which isn't counted as a result. The modes and the stiffness are kept as at 0 K, so a real crystal's coefficient usually rises further when hot.", "At 300 K the coefficient is the mean Grüneisen parameter, 1.99, times the heat capacity, 1.22 J/(K cm³), over three times the bulk modulus, 44.4 GPa by Reuss's bound, all at the volume that zero-point motion gives at 0 K. The first two multiply to the thermal pressure coefficient, by which the pressure rises at fixed volume: 2.43 MPa/K. The full quasi-harmonic approximation, which lets the crystal soften as it swells, gives 21.0 × 10⁻⁶/K, which differs by over 15%, and so isn't counted as a result. In our test on alkali halides it was, in PBEsol, 30 to 60% above measurement, and in r²SCAN 10 to 25%, while the first-order value was within 10% in both. Here the full approximation takes each frequency as a straight line in the strain. In our test on seven cubic crystals, a fifth to a third of its rise over the first-order value came from that simplification.", "The lowest third of the modes, at 38 cm⁻¹ on average and with 84% of their kinetic energy on Pb, have a Grüneisen parameter of 1.12, and add 3.4 × 10⁻⁶/K to the mean coefficient. For the middle third (71 cm⁻¹, 52% on Te) those are 2.84 and 8.7, and for the highest (97 cm⁻¹, 82% on Te) 2.01 and 6.1. In our test, a finer set of wavevectors typically moved such a parameter by under 0.1, but by up to 0.4, and a frequency by up to 6%. Modes with a negative Grüneisen parameter cancel under 1% of what the rest adds.", "Zero-point motion changes the static crystal's volume by +0.30%, and warming to 300 K by a further +1.39%, which makes 34.00 Å³ per atom. That takes the bulk modulus from the static crystal's 44.9 GPa to 42.0. The heat capacity at 300 K is 24.7 J/(K·mol of atoms) at constant volume, and 25.5 at constant pressure.", "The calculated modes' frequencies follow, in cm⁻¹ at the volume of 0 K, with each one's Grüneisen parameter under an even pressure in brackets. At q = (1/6, 1/6, 1/6), which stands for 3.7% of the zone: 2 × 28 (2.56), 39 (1.31), 2 × 77 (3.40), 117 (1.48). At L, which stands for 1.9% of the zone: 2 × 57 (2.38), 91 (1.31), 2 × 97 (1.81), 106 (1.44). At q = (1/3, 0, 0), which stands for 3.7% of the zone: 2 × 17 (−0.23), 58 (2.14), 2 × 60 (5.77), 109 (1.33). At q = (1/2, 1/6, 1/6), which stands for 11.1% of the zone: 33 (1.40), 37 (1.36), 65 (2.21), 80 (3.33), 91 (2.35), 106 (1.54). At q = (2/3, 1/3, 1/3), which stands for 14.8% of the zone: 50 (2.13), 51 (2.13), 72 (1.03), 93 (2.19), 97 (2.14), 105 (1.73). At q = (1/2, 1/2, 1/6), which stands for 11.1% of the zone: 40 (0.95), 55 (2.54), 76 (2.16), 90 (2.39), 95 (1.82), 104 (1.48). At q = (1/3, 1/3, 0), which stands for 7.4% of the zone: 24 (−0.47), 46 (2.71), 64 (1.67), 69 (4.70), 92 (2.12), 112 (1.39). At q = (5/6, 1/6, 1/6), which stands for 11.1% of the zone: 34 (1.24), 37 (1.29), 47 (0.25), 79 (3.41), 85 (3.32), 90 (2.61). At X, which stands for 1.9% of the zone: 2 × 24 (0.21), 33 (0.36), 2 × 72 (4.43), 79 (3.83). At q = (2/3, 1/3, 0), which stands for 14.8% of the zone: 30 (−0.31), 48 (2.33), 67 (1.19), 75 (4.24), 93 (2.32), 100 (1.76). At q = (5/6, 1/2, 1/6), which stands for 11.1% of the zone: 39 (1.04), 42 (0.96), 67 (1.84), 86 (2.95), 87 (3.02), 99 (1.68). At q = (1, 1/3, 0), which stands for 7.4% of the zone: 30 (−0.10), 33 (0.08), 56 (1.65), 76 (4.13), 79 (3.89), 96 (2.04). Here q is in the reciprocal axes of the conventional cell.", "In DFT the crystal is stable at the wavevectors that were calculated, near the volume that zero-point motion gives it, and hasn't been tested elsewhere. It is stable throughout the zone in the learned potentials PET-OMAD, PET-MAD and PET-OMat, on structures that the potentials relaxed and DFT didn't. Left out are defects, melting and other changes of phase, and any anharmonicity beyond the modes' shift with strain."], "on_the_method": {"caveats": ["The wavevectors were chosen by the learned potentials PET-OMAD and PET-MAD, which give 18.5 and 26.2 × 10⁻⁶/K for the mean coefficient, on structures that the potentials relaxed and DFT didn't. In our tests such a set typically missed a denser one's mean coefficient by 1%, and one time in ten by 4%.", "The full quasi-harmonic approximation, which lets the crystal soften as it swells and here, as a simplification, takes each frequency as a straight line in the strain, gives 21.0 × 10⁻⁶/K, which differs by over 15%, and so isn't counted as a result. In our test on alkali halides it was, in PBEsol, 30 to 60% above measurement, and in r²SCAN 10 to 25%, while the first-order value was within 10% in both.", "For the middle third (71 cm⁻¹, 52% on Te) those are 2.84 and 8.7, and for the highest (97 cm⁻¹, 82% on Te) 2.01 and 6.1. In our test, a finer set of wavevectors typically moved such a parameter by under 0.1, but by up to 0.4, and a frequency by up to 6%."]}}, "run_times": {"this_calculation": ["PBEsol single point, 14 runs: from 1 s (2 atoms, 5×5×5 k-mesh) to 43 s (4 atoms, 450 k-points) on 4 vCPUs (Intel Xeon), summing to 3.4 min.", "PBEsol single point, 32 runs (12 atoms): from 15 s (144 k-points) to 68 s (140 k-points, 531 eV cutoff) on 16 vCPUs (Intel Xeon), summing to 15 min.", "PBEsol relaxation (2 atoms, 5×5×5 k-mesh, 4 steps): 6 s on 4 vCPUs (Intel Xeon).", "The learned potential PET-OMAD, relaxation, and quasi-harmonic phonons in supercells (2-atom unit cell): 20 s on 4 vCPUs (AMD EPYC).", "The learned potential PET-MAD, relaxation, and quasi-harmonic phonons in supercells (2-atom unit cell): 23 s on 4 vCPUs (AMD EPYC).", "The learned potential PET-OMat, relaxation, and quasi-harmonic phonons in supercells (2-atom unit cell): 20 s on 4 vCPUs (AMD EPYC).", "Together these used 4.3 vCPU-hours."]}}